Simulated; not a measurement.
{"formula": "C17H20O2", "space_group": "P-1", "property": "band gap", "method": {"name": "HSE06, without phonons or spin–orbit coupling, but for the values that name the coupling", "program": "dft", "known_error": ""}, "structure": {"cell": {"a": 6.603, "b": 9.083, "c": 11.12, "alpha": 92.97, "beta": 101.51, "gamma": 104.4}, "sites": [["C", "2i", 0.0277, 0.4473, 0.2244], ["C", "2i", 0.0388, 0.0702, 0.3288], ["C", "2i", 0.0494, 0.7153, 0.009], ["C", "2i", 0.0527, 0.1042, 0.6875], ["C", "2i", 0.0583, 0.5226, 0.3413], ["C", "2i", 0.0833, 0.1847, 0.8167], ["C", "2i", 0.1137, 0.8158, 0.13], ["C", "2i", 0.1548, 0.3472, 0.0553], ["C", "2i", 0.1999, 0.433, 0.1734], ["C", "2i", 0.2255, 0.6871, 0.959], ["C", "2i", 0.2402, 0.9783, 0.1104], ["C", "2i", 0.2662, 0.5885, 0.4072], ["C", "2i", 0.2791, 0.1262, 0.3877], ["C", "2i", 0.4085, 0.5012, 0.2417], ["C", "2i", 0.4251, 0.0394, 0.3429], ["C", "2i", 0.4413, 0.5788, 0.3571], ["C", "2i", 0.444, 0.0494, 0.2091], ["H", "2i", 0.0022, 0.1149, 0.2399], ["H", "2i", 0.0454, 0.8787, 0.6119], ["H", "2i", 0.0442, 0.8443, 0.3813], ["H", "2i", 0.0795, 0.4691, 0.6223], ["H", "2i", 0.1315, 0.052, 0.102], ["H", "2i", 0.1727, 0.3037, 0.8168], ["H", "2i", 0.1907, 0.1353, 0.8806], ["H", "2i", 0.2125, 0.1308, 0.667], ["H", "2i", 0.2242, 0.767, 0.1927], ["H", "2i", 0.2907, 0.3313, 0.0201], ["H", "2i", 0.2931, 0.6491, 0.498], ["H", "2i", 0.2886, 0.975, 0.022], ["H", "2i", 0.2982, 0.1187, 0.4872], ["H", "2i", 0.3354, 0.2478, 0.3764], ["H", "2i", 0.3753, 0.9192, 0.3597], ["H", "2i", 0.4138, 0.9165, 0.5982], ["H", "2i", 0.3977, 0.3685, 0.5902], ["H", "2i", 0.4339, 0.0073, 0.8069], ["H", "2i", 0.5032, 0.1694, 0.1945], ["H", "2i", 0.4583, 0.5094, 0.7982], ["O", "2i", 0.1772, 0.6113, 0.841], ["O", "2i", 0.413, 0.7244, 0.0111]], "relaxed_in": "r²SCAN+rVV10", "starting_structure": "a measured one from the Crystallography Open Database"}, "values": {"band_gap_eV": 3.8, "gap_type": "direct", "valence_top_at": "Γ", "conduction_bottom_at": "Γ", "least_direct_gap_eV": 3.8, "band_gap_with_spin_orbit_eV": 3.8}, "ground_state": {"method": "r²SCAN+rVV10", "program": "dft", "energy_above_hull_meV_per_atom": 130, "band_gap_eV": 3.07, "magnetic_order": "none"}, "notes_on_the_results": {"notes": ["Spin–orbit coupling doesn't change the gap in r²SCAN on this structure, and so is taken not to change HSE06's.", "The remaining notes are on the crystal's structure and ground state.", "Its volume ends 8% smaller than in the measured structure from which it began. The calculation leaves out thermal and zero-point expansion."]}, "run_times": {"this_property": ["HSE06 single point with band energies (78 atoms, 12 k-points, bands at 7 k-points): 23 s on 32 vCPUs (AMD EPYC).", "r²SCAN single point, 2 runs (78 atoms): 7 s (18 k-points) and 18 s (72 k-points) on 16 vCPUs (AMD EPYC).", "r²SCAN single point with band energies, 2 runs (78 atoms, 18 k-points): 15 s (bands at 37 k-points) and 20 s (bands at 52 k-points) on 16 vCPUs (AMD EPYC).", "r²SCAN+SOC single point with band energies (78 atoms, 18 k-points, with a search for the band edges over many further k-points): 25 s on 16 vCPUs (AMD EPYC).", "Together these used 35 vCPU-minutes.", "Of these, the runs added for a study of the band edges with spin–orbit coupling (methods run: r²SCAN, r²SCAN+SOC) used 23 vCPU-minutes.", "A calculation may also rest on runs that weren't added for it."]}}